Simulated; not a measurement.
{"formula": "BaY2Mg9", "space_group": "R-3m", "property": "electric field gradients and quadrupole couplings", "method": {"name": "r²SCAN", "program": "dft", "known_error": "These runs use the DFT code's usual PAW data, as the ground state did."}, "notes": ["The gradients are for atoms at rest. Vzz is the tensor's principal value of largest size. A coupling is the size of eQVzz/h, for the isotope's tabulated quadrupole moment Q (Stone, IAEA, INDC(NDS)-0833, 2021). A site's number counts its element's sites in the structure's order.", "The gradients are those of the magnetic state, whose order, uneven filling of the orbitals or slight distortion can give a site a gradient or an asymmetry that the structure's symmetry forbids. Where it makes a site's atoms differ, the largest is given. An NQR line leaves out the hyperfine field of that order, which would split it."], "caution": "Some of these results are doubtful; see the notes after them.", "values": {"sites": {"Ba": {"Vzz_1e21_V_per_m2": -1.15, "asymmetry": 0.0, "isotope": "137Ba", "quadrupole_coupling_size_MHz": 6.58, "highest_NQR_line_MHz": 3.29}, "Y": {"Vzz_1e21_V_per_m2": 1.41, "asymmetry": 0.0}, "Mg1": {"Vzz_1e21_V_per_m2": 0.5, "asymmetry": 0.0, "Vzz_axis": "along c", "isotope": "25Mg", "quadrupole_coupling_size_MHz": 2.4, "highest_NQR_line_MHz": 0.721}, "Mg2": {"Vzz_1e21_V_per_m2": -0.97, "asymmetry": 0.0, "Vzz_axis": "along c", "isotope": "25Mg", "quadrupole_coupling_size_MHz": 4.68, "highest_NQR_line_MHz": 1.4}, "Mg3": {"Vzz_1e21_V_per_m2": -0.44, "asymmetry": 0.25, "Vzz_axis": "towards a neighbouring Mg", "isotope": "25Mg", "quadrupole_coupling_size_MHz": 2.13, "highest_NQR_line_MHz": 0.63}}}, "structure": {"cell": {"a": 6.186, "c": 29.886}, "sites": [["Ba", "3a", 0, 0, 0], ["Y", "6c", 0, 0, 0.1483], ["Mg", "3b", 0, 0, 0.5], ["Mg", "6c", 0, 0, 0.3345], ["Mg", "18h", 0.1637, 0.8363, 0.2471]], "relaxed_in": "r²SCAN", "starting_structure": "a calculated one from the Alexandria database"}, "ground_state": {"method": "r²SCAN", "program": "dft", "energy_above_hull_meV_per_atom": 11, "magnetic_order": "ferromagnetic", "kind_of_order_is_decided_in_this_method": false}, "notes_on_the_results": {"notes": ["At Ba and Y, a coarser mesh of k-points may change the gradient by up to a quarter, or by 0.04 × 10²¹ V/m² where it is small.", "The remaining notes are on the crystal's structure and ground state.", "The magnetic order is undecided, since a rougher run with opposed spins, which are slight within the atomic spheres, ended near or below parallel spins and wasn't followed up. DFT often gives a metal weak moments that the real one lacks, so this one's may not be real."]}, "run_times": {"this_property": ["r²SCAN single point with electric field gradients, 3 runs (12 atoms, 784 k-points, spin-polarised): 2.0 to 2.4 min each on 16 vCPUs (Intel Xeon), summing to 6.6 min.", "r²SCAN search for the lowest filling of the orbitals with electric field gradients (12 atoms, 784 k-points, spin-polarised): 4.2 min on 16 vCPUs (Intel Xeon).", "r²SCAN single point with electric field gradients on a coarser k-mesh as a check (12 atoms, 256 k-points, spin-polarised): 2.7 min on 4 vCPUs (Intel Xeon).", "Together these used 3.1 vCPU-hours."]}}